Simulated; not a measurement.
{"material": "amorphous As₂₇Sb₁₂Se₅₁.₂Te₉.₈", "family": "chalcogenide glasses", "design": {"Ge": 0, "As": 27, "Sb": 12, "Si": 0, "Ga": 0, "chalcogens": {"Se": 84, "Te": 16}}, "nominal_atomic_percent": {"As": 27, "Sb": 12, "Se": 51.24, "Te": 9.76}, "method": "One small cell of this glass, which a learned potential quenched from the melt. r²SCAN-D3 in the DFT code relaxed the atoms without spin, in a cell whose volume the potential had set, and HSE06 was run on the result. A gap lies between a cell's highest filled and lowest empty levels at Γ. The gap without tail states leaves about four orbitals per hundred atoms out of each band. The formation energy is from the elements' crystals, with no correction. The quench is many orders of magnitude faster than any real melt's, and the glass has no hydrogen or pores, so a deposited film may be denser or lighter. This composition may crystallise or unmix when it is really melted. In tests r²SCAN-D3 lowered the potential's resting cells by 20 to 75 meV/atom, so the potential's structures are approximate. No glass with Sb and without Ge was compared with measurements. In such selenides this potential has given Sb four Se at 2.72 Å, where measured Ge–Ga–Sb–Se glasses have three at 2.58 Å, so this network may be its artefact.", "check_against_measurements": "None of these values has been checked against measurements.", "atoms_in_the_cell": {"As": 21, "Sb": 9, "Se": 40, "Te": 8}, "shows_crystalline_order": false, "formation_energy_ev_per_atom": -0.055, "relaxation": {"converged": true, "steps": 25, "energy_change_ev": -2.378, "largest_force_left_ev_per_angstrom": 0.046}, "structure_from_the_learned_potential": {"cubic_cell_side_angstrom": 13.434, "positions_angstrom": {"As": [[12.374, 4.935, 1.176], [10.84, 0.759, 7.946], [3.265, 0.94, 2.103], [8.134, 12.361, 10.445], [11.04, 10.945, 2.173], [4.066, 8.878, 12.382], [6.017, 4.085, 7.521], [1.622, 10.18, 7.972], [10.239, 5.134, 9.134], [10.967, 10.367, 10.989], [12.838, 8.163, 1.414], [1.213, 7.214, 11.926], [9.979, 13.196, 4.502], [1.481, 5.203, 4.003], [2.297, 13.271, 12.145], [7.327, 0.14, 2.045], [5.176, 7.978, 2.033], [5.639, 10.898, 4.214], [4.331, 6.389, 10.054], [2.385, 3.185, 1.413], [9.443, 4.872, 6.731]], "Sb": [[11.795, 2.355, 12.311], [7.989, 10.018, 13.287], [8.869, 4.752, 13.306], [1.167, 0.331, 8.845], [7.309, 1.637, 7.464], [7.562, 7.749, 8.659], [12.443, 7.779, 6.998], [4.434, 12.667, 7.167], [2.252, 3.66, 7.174]], "Se": [[12.163, 12.412, 3.745], [7.053, 7.643, 0.538], [9.172, 1.957, 9.243], [2.288, 6.032, 6.114], [4.478, 3.002, 6.032], [4.422, 10.059, 1.06], [3.585, 4.603, 2.925], [11.14, 7.378, 9.231], [12.506, 2.531, 1.371], [8.207, 6.852, 6.286], [5.571, 0.59, 9.063], [11.256, 8.766, 3.212], [1.429, 8.061, 2.788], [6.358, 1.208, 3.994], [6.494, 11.245, 6.472], [1.508, 13.15, 0.971], [2.883, 9.469, 5.98], [12.832, 10.443, 0.63], [11.938, 4.978, 12.192], [3.897, 3.144, 12.982], [0.263, 12.605, 10.987], [10.159, 5.183, 2.094], [0.362, 12.021, 7.051], [9.948, 12.296, 12.097], [10.543, 1.766, 5.748], [6.214, 8.563, 4.148], [6.651, 10.566, 11.096], [4.594, 4.005, 9.469], [7.671, 11.367, 2.982], [3.486, 11.198, 9.105], [9.245, 2.236, 12.856], [12.675, 2.114, 8.701], [2.306, 0.664, 4.304], [1.797, 9.562, 11.884], [1.927, 6.557, 9.68], [3.24, 6.716, 13.168], [5.015, 7.544, 8.069], [7.991, 5.494, 9.941], [9.742, 8.567, 12.002], [9.603, 0.836, 2.371]], "Te": [[10.592, 9.672, 6.026], [9.63, 10.878, 8.71], [1.925, 2.41, 11.502], [6.435, 4.13, 1.359], [7.48, 3.526, 3.815], [11.769, 5.399, 5.621], [1.436, 10.268, 4.07], [0.72, 2.618, 4.834]]}}, "structure_relaxed_by_dft": {"cubic_cell_side_angstrom": 13.434, "positions_angstrom": {"As": [[12.737, 4.223, 1.378], [10.924, 0.671, 8.051], [3.389, 0.563, 1.886], [7.751, 13.02, 11.09], [10.908, 10.7, 2.202], [3.398, 8.909, 12.209], [6.222, 3.809, 6.683], [1.455, 10.291, 8.127], [10.704, 5.164, 9.513], [10.462, 10.705, 10.617], [12.764, 7.88, 1.717], [1.355, 6.637, 11.167], [9.72, 12.948, 4.623], [1.842, 4.814, 4.027], [2.308, 0.148, 11.81], [7.358, 0.227, 1.856], [4.655, 8.056, 1.82], [5.329, 11.212, 4.087], [4.865, 6.654, 9.647], [2.589, 2.824, 1.261], [10.568, 4.66, 7.036]], "Sb": [[11.05, 2.473, 12.217], [7.984, 10.072, 13.412], [9.233, 5.347, 0.64], [1.199, 0.469, 8.655], [7.432, 1.406, 7.316], [8.317, 7.613, 8.398], [12.262, 8.474, 7.22], [4.345, 12.562, 7.26], [2.77, 4.073, 7.525]], "Se": [[11.824, 11.91, 4.07], [6.491, 7.87, 0.201], [9.214, 2.089, 9.075], [3.204, 5.893, 5.72], [4.293, 2.392, 6.18], [3.5, 9.971, 0.972], [3.787, 4.204, 2.807], [11.787, 7.365, 9.545], [12.368, 1.898, 0.948], [8.649, 5.897, 6.387], [5.695, 0.503, 9.054], [10.713, 8.369, 2.879], [1.119, 7.768, 3.382], [6.066, 1.369, 3.601], [6.382, 11.271, 6.251], [1.568, 13.021, 0.553], [2.797, 9.696, 6.161], [13.009, 10.217, 1.12], [11.975, 4.916, 12.592], [4.019, 2.931, 12.754], [0.338, 12.69, 10.812], [10.796, 4.891, 2.679], [0.257, 12.148, 7.033], [9.894, 12.425, 12.247], [10.677, 1.442, 5.748], [5.486, 8.802, 3.957], [6.201, 11.493, 12.166], [4.909, 4.251, 9.079], [7.329, 11.4, 2.773], [3.457, 11.122, 9.232], [8.679, 2.953, 13.223], [12.736, 2.235, 8.543], [2.344, 0.369, 4.051], [0.999, 8.963, 11.695], [2.547, 6.964, 8.991], [3.216, 6.539, 12.725], [5.738, 7.771, 7.736], [8.446, 5.477, 10.099], [9.367, 8.789, 11.599], [9.59, 0.717, 2.518]], "Te": [[9.892, 9.64, 6.539], [8.543, 11.576, 8.991], [1.882, 2.796, 11.352], [6.983, 5.399, 2.423], [7.623, 3.331, 4.161], [12.538, 5.976, 5.994], [1.52, 10.266, 4.049], [0.748, 2.318, 4.495]]}}, "run_times": ["a learned potential's quench at 0.5 K/ps in LAMMPS, 4 melts to a run, 4 runs (400 atoms): 4,190 to 6,364 s each on 4 vCPUs (AMD EPYC, Intel Xeon).", "a learned potential's quench of 6 small cells in LAMMPS (82 atoms): 231 s on 4 vCPUs (AMD EPYC).", "r²SCAN-D3 relaxation, 6 runs (78 to 82 atoms): 189 to 776 s each on 16 vCPUs (AMD EPYC, Intel Xeon).", "r²SCAN-D3 single point, 6 runs (78 to 82 atoms): 10 to 31 s each on 16 vCPUs (AMD EPYC, Intel Xeon).", "HSE06 single point, 6 runs (78 to 82 atoms): 33 to 82 s each on 16 vCPUs (AMD EPYC, Intel Xeon)."]}